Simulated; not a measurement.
{"formula": "Zr3Fe3N", "space_group": "Fd-3m", "property": "relaxed structure and formation energy", "method": {"name": "r²SCAN", "program": "dft", "known_error": "On magnetic metals in our tests, it missed measured formation enthalpies by 0.08 eV per atom and volumes by 2% on average. Its competing phases and elements may have used any of our builds. Put on one zero, their energies agreed within 0.13 meV per atom in nine of ten, but about one magnetic run in fifty ended in another state."}, "notes": ["A learned potential took the relaxation's first steps, and DFT finished it. No distortion of lower symmetry was looked for, except any that an order of spins or orbitals brings, so the crystal may be unstable against one.", "The hull is built from a list of measured and predicted phases of these elements, in the same method. Most of those were relaxed by a learned potential and then loosely by DFT, which in a few left the potential's cell as it was.", "In our tests the cohesive energies of 22 transition metals missed by 0.4 eV per atom on average, and a compound carries its elements' errors in proportion.", "The states at the Fermi level are averaged over about 0.1 eV.", "A label such as Fe1 counts that element's sites, in the structure's order.", "Our list of phases has no other structure of this formula, so none was compared.", "r²SCAN can give a metal moments that are too large, or that the real one lacks, and can choose the wrong order."], "structure": {"origin_choice": 2, "cell": {"a": 11.892}, "sites": [["Zr", "48f", 0.4319, 0.125, 0.125], ["Fe", "16c", 0, 0, 0], ["Fe", "32e", 0.2016, 0.2016, 0.2016], ["N", "16d", 0.5, 0.5, 0.5]], "relaxed_in": "r²SCAN", "before_relaxation": {"source": "a calculated one from the Alexandria database", "space_group": "Fd-3m", "origin_choice": 2, "cell": {"a": 11.843}, "sites": [["Zr", "48f", 0.4299, 0.125, 0.125], ["Fe", "16c", 0, 0, 0], ["Fe", "32e", 0.2018, 0.2018, 0.2018], ["N", "16d", 0.5, 0.5, 0.5]]}}, "values": {"formation_energy_eV_per_atom": -0.682, "energy_above_hull_meV_per_atom": 21, "cohesive_energy_eV_per_atom": 5.8, "band_gap_eV": 0.0, "states_at_fermi_level_per_eV_per_atom": 0.81, "unenhanced_sommerfeld_coefficient_mJ_per_K2_per_mol_of_atoms": 1.91, "density_g_per_cm3": 7.19, "volume_Å3_per_atom": 15.02, "magnetic_order": "ferromagnetic", "kind_of_order_is_decided_in_this_method": true, "net_moment_μB_per_formula_unit": 5.52, "dimensions_of_bonding": 3, "is_polar": false, "nearest_neighbours_Å": {"Zr–N": 2.25, "Fe–Fe": 2.53}, "neighbours": {"Zr": "2 N at 2.25 Å (138° apart), 6 Fe (2 at 2.93, 2 at 3.02 and 2 at 3.03 Å) and 8 Zr (4 at 3.12 and 4 at 3.25 Å)", "Fe1": "6 Fe at 2.53 Å and 6 Zr at 3.02 Å [icosahedron]", "Fe2": "6 Fe (3 at 2.53 and 3 at 2.58 Å) and 6 Zr (3 at 2.93 and 3 at 3.03 Å) [icosahedron]", "N": "6 Zr at 2.25 Å [NZr₆ octahedron]"}, "lowest_mixture_of_other_formulas": [{"formula": "ZrFe2", "space_group": "Fd-3m", "share_of_atoms": 0.643, "formation_energy_eV_per_atom": -0.199, "structure_is_from": "the Materials Project"}, {"formula": "Zr2N", "space_group": "P4_2/mnm", "share_of_atoms": 0.214, "formation_energy_eV_per_atom": -1.38, "structure_is_from": "the Materials Project"}, {"formula": "ZrN", "space_group": "P6_3/mmc", "share_of_atoms": 0.143, "formation_energy_eV_per_atom": -1.953, "structure_is_from": "our own calculations"}], "energy_above_that_mixture_meV_per_atom": 21}, "notes_on_the_results": {"notes": ["The formation energy is relative to ω-Zr (lower in r²SCAN than its usual form), ferromagnetic bcc Fe and N₂ molecules.", "The ZrN in the mixture lies 16 meV per atom below a measured form, which is in space group Fm-3m (COD 1538058)."]}, "run_times": {"relaxation_and_ground_state": ["The learned potential PET-OMat, first guess at the structure, which DFT may not use (28 atoms): 8 s on 4 vCPUs (Intel Xeon).", "r²SCAN single point, 2 runs (28 atoms): 29 s (5×5×5 k-mesh, light settings) and 32 s (3×3×3 k-mesh, spin-polarised) on 4 vCPUs (Intel Xeon).", "r²SCAN single point, 13 runs (spin-polarised): from 8 s (28 atoms, 128 k-points, light settings) to 1.9 min (56 atoms, 64 k-points, light settings) on 16 vCPUs, summing to 9.7 min.", "r²SCAN relaxation, 3 runs (28 atoms, 5×5×5 k-mesh, spin-polarised): from 50 s (7 steps) to 2.1 min (6 steps) on 16 vCPUs (Intel Xeon), summing to 4.0 min.", "r²SCAN single point with band energies (28 atoms, 6×6×6 k-mesh, bands at 29 k-points, spin-polarised): 44 s on 16 vCPUs (Intel Xeon).", "Together these used 3.9 vCPU-hours."]}}